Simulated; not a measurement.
{"material": "amorphous Sn₆₄Ga₃₆ oxide", "family": "amorphous oxide semiconductors", "design": {"base": "Sn", "second": "Ga", "second_percent": 36, "third": null, "third_percent": 0, "fourth": null, "fourth_percent": 0}, "nominal_atomic_percent": {"Ga": 12.77, "O": 64.54, "Sn": 22.7}, "method": "The learned potential PET-MAD-S 1.6 cooled 6 melts of about 100 atoms (starting temperature 3100 to 3600 K) at 69 to 79 K/ps, with its pressure corrected to DFT's, to 45% of their starting temperature, and then to 300 K in a few ps. r²SCAN+rVV10 then relaxed each glass's atoms and volume at 0 K. Springs kept the hot anions from pairing. So fast a quench leaves more disorder than a real glass has, and the composition may really crystallise or unmix. VASP then calculated the cells in r²SCAN+rVV10 at one k-point, without spin. A cell counts as relaxed if no force is over 0.15 eV/Å. A learned potential proposes how the ions follow a strain or a field, and directions in which it slides are pinned. That can leave one cell's modulus a fifth too high. The moduli are Voigt's averages, an upper bound. Neighbours are counted within 1.32 times the cation's usual distance to its three nearest anions, and their means are over the cations. The mean bond length averages each kind of bond's median. The formation energy is from the elements' crystals and molecules, whose runs had their own cutoff and k-meshes, with no correction. The electrons' responses are plain r²SCAN's. ε∞ is from our DFT code, by perturbation theory on a 3×3×3 mesh, with the cells as VASP had relaxed them. The ions' part of κ is VASP's, with Born charges from a finite field at one k-point. The spectrum is VASP's, of independent electrons on a 3×3×3 mesh, with the empty bands raised by HSE06's shift. Tauc's line is fitted where α is 30,000 to 200,000 per cm, and no gap is given where it ends well below the cells' lowest transitions. The index is at 633 nm, from our DFT code's ε∞, with that spectrum's dispersion.", "check_against_measurements": {"summary": "Against measurements on dense films and bulk glasses of oxides and oxynitrides, this method's mean error, and its root-mean-square error in a change, were: density 1% low and 5% (45 cases); Young's modulus 18% low and 21% (29 cases); index 1% high and 3% (34 cases); dielectric constant κ 3% low and 37% (76 cases); Tauc gap 13% low and 23% (31 cases, and 1 with no value). Over amorphous materials of all sorts, they were 1% high and 2% for 50 bond lengths, and 1% high and 13% for 53 coordination numbers. No formation energy or thermal conductivity was compared. Those cases had ε∞ from VASP's finite field at one k-point, so the index and κ with our DFT code's ε∞ haven't been compared with measurements.", "properties": {"density": {"bar": "met", "least_change_taken_as_resolved": "12%"}, "Young's modulus": {"bar": "missed, with an error in a change of 21% (23% among films), against a bar of 11% and 64% for predicting no change", "least_change_taken_as_resolved": "26%"}, "refractive index": {"bar": "missed, with an error in a change of 4.1% among films, against a bar of 3.5% and 19% for predicting no change", "least_change_taken_as_resolved": "7%"}, "dielectric constant κ": {"bar": "missed, with an error in a change of 37% (45% among films), against a bar of 15% and 90% for predicting no change", "least_change_taken_as_resolved": "57%"}, "mean bond length": {"bar": "missed, with an error in a change of 2.7% among films, against a bar of 2% and 22% for predicting no change", "least_change_taken_as_resolved": "4%"}, "mean coordination number": {"bar": "missed, with an error in a change of 13% (15% among films), against a bar of 10% and 69% for predicting no change", "least_change_taken_as_resolved": "17%"}}}, "density_g_per_cm3": {"mean": 6.189, "standard_error": 0.036, "cells": 6}, "youngs_modulus_gpa": {"mean": 128.632, "standard_error": 2.001, "cells": 6}, "refractive_index": {"mean": 2.067, "standard_error": 0.007, "cells": 4}, "static_dielectric_constant": {"mean": 13.954, "standard_error": 0.609, "cells": 4}, "mean_coordination": {"mean": 5.472, "standard_error": 0.03, "cells": 6}, "mean_bond_length_angstrom": {"mean": 2.017, "standard_error": 0.003, "cells": 6}, "formation_energy_ev_per_atom": {"mean": -1.823, "standard_error": 0.005, "cells": 6}, "reuss_lower_bound_on_youngs_modulus_gpa": 117.807, "neighbours": {"Ga": {"O": {"number": 4.842, "median_distance_angstrom": 1.913}}, "O": {"Ga": {"number": 0.953, "median_distance_angstrom": 1.913}, "Sn": {"number": 2.052, "median_distance_angstrom": 2.066}}, "Sn": {"O": {"number": 5.824, "median_distance_angstrom": 2.066}}}, "notes_on_the_results": {"remarks": ["HSE06's highest filled and lowest empty levels at Γ, which may be a defect's, lie 2.76, 2.56, 2.25, 2.52 eV apart in the cells. It puts the six levels on each side of the gap 1.14 eV further apart, on average, than r²SCAN does.", "No Tauc gap is given, since the fitted line ends below the cells' lowest transitions.", "The cells' own indices are 2.072, 2.058, 2.054, 2.083, and those cells' mean density is 6.195 g/cm³."]}, "run_times": ["melt and quench on the learned potential PET-MAD-S 1.6, 2 runs (96 to 104 atoms): 2,945 to 3,373 s each on 16 vCPUs (AMD EPYC).", "r²SCAN response to a field in our DFT code, 4 runs (96 to 104 atoms): 26 to 40 s each on one H100."]}